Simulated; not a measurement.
{"what": "Decomposition of MoOI2 in the gas", "formula": "MoOI2", "about": "The first step by which one uncharged molecule falls into two, in the gas, which competes with atomic layer deposition. Routes of several steps, chains of radicals, reactions between molecules and those on surfaces weren't searched, and any of them can be far faster. The molecule is a precursor, a co-reactant or a possible by-product of a cycle that deposits a conductor, and may never have been made. Formulas show which atoms are joined, and no multiple bonds.", "method": {"program": "The DFT code, in Gaussian basis sets, with all electrons and scalar relativity (X2C), but for the values that are marked as in plane waves.", "search": "The learned potential OrbMol-v2 searched each species' shapes, conformers and spins. It also ranked the breaking of every bond outside a ring, and the usual eliminations, in which an atom or group moves through a ring of up to six to another that then leaves. It sought the saddles of up to six with low products. DFT followed the loss of each ligand from a metal, and what the potential found likeliest of the rest. Retro-ene steps, those that break two bonds of a ring, and most within one alkyl group weren't searched.", "structures": "The lowest few forms of each low spin, and the saddles, were relaxed in PBE0-D3(BJ), which also gave the harmonic vibrations. That used x2c-TZVPPall on C and H, and the energies' basis on other atoms.", "energies": "Single points on those structures, each with a search for lower electronic states, in x2c-TZVPPall (quadruple zeta from K on) with added diffuse functions, and with no counterpoise correction. Open shells are unrestricted, and so is a singlet where that lowers it. Each species has the spin that is lowest in ωB97M-V, which is the main method, and a saddle has the molecule's. ωB97M(2) is a double hybrid, which can fail badly for a partly filled d shell.", "CCSD(T)": "On restricted Hartree–Fock orbitals, in x2c-TZVPPall, plus MP2's change on going to x2c-QZVPPall with added diffuse functions. Hf to Hg instead have cc-pwCVTZ-PP and cc-pwCVQZ-PP, with core potentials. The valence is correlated, with any shells just under it. It isn't extrapolated to a complete basis.", "plane_waves": "Four functionals that are used on metals' surfaces are shown for comparison, and enter no rate. They are PAW single points on the same structures and spins, with 10 Å or more between periodic images, and cutoffs centred on 510 or 570 eV. RPBE has no dispersion, and optB88-vdW is close kin to rev-vdW-DF2, so their agreement shows little.", "thermal_terms": "An ideal gas of rigid rotors with unscaled harmonic vibrations, in one conformer. The entropy of modes under about 100 cm⁻¹ is damped by Grimme's formula. All the methods share these terms, and the spin–orbit shift.", "charges_and_bond_orders": "Intrinsic charges come from the DFT code's own form of intrinsic atomic orbitals, and bond orders are Wiberg–Mayer indices in similar orbitals.", "rates": "A channel with a saddle has transition-state theory's rate, with no tunnelling. One without is a rough ceiling, as no path was calculated: the equilibrium constant, times the rate at which its products would rejoin at every collision of hard spheres 5 Å across. That ceiling and kT/h cap every channel. A barrier to rejoining, a change of spin or the need to line up can make the real rate lower by powers of ten. Each is then slowed to 100 Pa of N2 by Lindemann and Hinshelwood's formula, with strong collisions and harmonic states. They're forward rates alone, and an error of 10 kJ/mol changes one 8-fold at 300 °C. The shared entropies' error can be tenfold too, and isn't in the spread."}, "check_against_measurements": "On 30 measured transition metals' bond enthalpies (nearly all to F, Cl or methyl, and none of them to Zr or Hf), ωB97M-V is off by a mean of 18 kJ/mol (4.8%), and passes the marks that were set beforehand. Those had too few cases like this molecule's fastest channel to check it. Against 5 measured rates of silanes' and aluminium alkyls' eliminations at high pressure, the rates were off by a mean factor of 18.1 in ωB97M-V, 19.8 in PBE0-D3(BJ) and 86.0 in r²SCAN-D4. As free-energy barriers, in ωB97M-V, 8 differences between them of over 0.2 eV (0.68 on average) were 29% off, and 100% had the right sign. So ωB97M-V missed our pass mark (tenfold, with differences under 50% off and 85% right in sign). No transition metal's rate was checked, nor the slowing at low pressure.", "searched": {"starts_of_the_molecule": 42, "channels_ranked_by_the_learned_potential": 3, "saddles_sought": 0, "saddles_that_it_found": 0}, "channels": [{"reaction": "MoOI2 → MoOI + I", "how": "a ligand leaves the metal", "products_less_the_molecule": {"enthalpy_at_298_K_kJ_per_mol": {"ωB97M-V": 289.5, "PBE0-D3(BJ)": 302.3, "r²SCAN-D4": 304.2, "ωB97M(2)": 308.4, "CCSD(T)": 299.9}, "agreement": "They agree on its sign, and span 19 kJ/mol, or 7% of ωB97M-V's.", "the_same_in_plane_waves": {"rev-vdW-DF2": 314.3, "r²SCAN+rVV10": 306.7, "optB88-vdW": 311.2, "RPBE": 285.7}, "spin–orbit_shift_within_those_kJ_per_mol (self-consistent two-component PBE0's)": -31.2, "PBE0-D3(BJ)_entropy_at_298_K_and_1_bar_J_per_mol_K": 130}, "ceiling_on_the_forward_rate_at_300_°C": {"log10_per_s_in_100_Pa_of_N2": {"ωB97M-V": -13.4, "PBE0-D3(BJ)": -14.5, "r²SCAN-D4": -14.6, "ωB97M(2)": -15.0, "CCSD(T)": -14.3}, "in_ωB97M-V": {"at_high_pressure": {"log10_per_s": -9.8, "Arrhenius_energy_kJ_per_mol": 290, "log10_of_the_prefactor_per_s": 16.6}, "log10_of_the_share_of_10_Pa_of_this_reactant_that_this_step_alone_would_split_at_equilibrium": -7.7}}}, {"reaction": "MoOI2 → MoI2 + O", "how": "a ligand leaves the metal", "products_less_the_molecule": {"enthalpy_at_298_K_kJ_per_mol": {"ωB97M-V": 626.7, "PBE0-D3(BJ)": 618.9, "r²SCAN-D4": 651.3, "ωB97M(2)": 670.6, "CCSD(T)": 645.5}, "agreement": "They agree on its sign, and span 52 kJ/mol, or 8% of ωB97M-V's.", "the_same_in_plane_waves": {"rev-vdW-DF2": 717.6, "r²SCAN+rVV10": 655.2, "optB88-vdW": 705.4, "RPBE": 667.1}, "spin–orbit_shift_within_those_kJ_per_mol (self-consistent two-component PBE0's)": -1.0, "PBE0-D3(BJ)_entropy_at_298_K_and_1_bar_J_per_mol_K": 139}, "ceiling_on_the_forward_rate_at_300_°C": {"log10_per_s_in_100_Pa_of_N2": {"ωB97M-V": -42.3, "PBE0-D3(BJ)": -41.6, "r²SCAN-D4": -44.5, "ωB97M(2)": -46.2, "CCSD(T)": -44.0}, "in_ωB97M-V": {"at_high_pressure": {"log10_per_s": -39.8, "Arrhenius_energy_kJ_per_mol": 627, "log10_of_the_prefactor_per_s": 17.3}, "log10_of_the_share_of_10_Pa_of_this_reactant_that_this_step_alone_would_split_at_equilibrium": -22.9}}}], "these_channels_together": {"conditions": "10 Pa of the vapour in 100 Pa of N2. In ωB97M-V at 300 °C the fastest is MoOI2 → MoOI + I, which has only a ceiling. It's for single molecules, with no oligomer counted.", "fastest_of_them_at_300_°C": "the same in every method", "log10_of_the_ceiling_on_the_forward_rate_per_s": {"100 °C": {"ωB97M-V": -26.9, "PBE0-D3(BJ)": -28.5, "r²SCAN-D4": -28.8, "ωB97M(2)": -29.4, "CCSD(T)": -28.2}, "200 °C": {"ωB97M-V": -18.7, "PBE0-D3(BJ)": -20.0, "r²SCAN-D4": -20.2, "ωB97M(2)": -20.6, "CCSD(T)": -19.7}, "300 °C": {"ωB97M-V": -13.4, "PBE0-D3(BJ)": -14.5, "r²SCAN-D4": -14.6, "ωB97M(2)": -15.0, "CCSD(T)": -14.3}, "400 °C": {"ωB97M-V": -9.8, "PBE0-D3(BJ)": -10.7, "r²SCAN-D4": -10.8, "ωB97M(2)": -11.1, "CCSD(T)": -10.5}}, "spread_across_methods_in_powers_of_ten": {"100 °C": 2.5, "200 °C": 2.0, "300 °C": 1.6, "400 °C": 1.3}, "°C_at_which_the_ceiling_on_the_forward_rate_reaches_0.01_per_s": {"ωB97M-V": "over 800", "PBE0-D3(BJ)": "over 800", "r²SCAN-D4": "over 800", "ωB97M(2)": "over 800", "CCSD(T)": "over 800"}, "°C_at_which_MoOI2 → MoOI + I_alone_would_split_1%_of_10_Pa_of_its_reactant_at_equilibrium": {"ωB97M-V": 730, "PBE0-D3(BJ)": 775, "r²SCAN-D4": 780, "ωB97M(2)": 795, "CCSD(T)": 765}}, "species": [{"species": "MoOI2", "spin_in_ωB97M-V": "triplet", "spins_relaxed_in_DFT": ["singlet", "triplet"], "other_low_spins'_electronic_energies_over_it_kJ_per_mol": {"broken-symmetry singlet": {"ωB97M-V": 27.2, "PBE0-D3(BJ)": 26.9, "r²SCAN-D4": 16.5, "ωB97M(2)": 28.3}}, "in_PBE0-D3(BJ)": {"ligands": [{"ligand": "I", "count": 2, "distances_Å": {"Mo–I": [2.612]}, "summed_bond_order": 0.92, "intrinsic_charge_e": -0.33}, {"ligand": "O", "count": 1, "distances_Å": {"Mo–O": [1.639]}, "summed_bond_order": 2.08, "intrinsic_charge_e": -0.4}], "centre's_charge_e": {"intrinsic": 1.07, "Bader": 1.63}, "dipole_moment_D": 0.22, "highest_filled_level_eV": -7.08, "orbital_gap_eV": 3.63, "zero_point_energy_kJ_per_mol": 11.1, "entropy_at_298_K_J_per_mol_K": 372, "atoms_Å": "Mo 0.000 0.000 0.000; I 1.978 0.888 -1.457; I 0.034 -2.425 0.972; O -1.280 0.977 0.307"}}, {"species": "MoOI", "spin_in_ωB97M-V": "quartet", "spins_relaxed_in_DFT": ["doublet", "quartet"], "other_low_spins'_electronic_energies_over_it_kJ_per_mol": {"broken-symmetry doublet": {"ωB97M-V": 32.7, "PBE0-D3(BJ)": 44.7, "r²SCAN-D4": 42.4, "ωB97M(2)": 42.5}}, "in_PBE0-D3(BJ)": {"ligands": [{"ligand": "I", "count": 1, "distances_Å": {"Mo–I": [2.627]}, "summed_bond_order": 0.87, "intrinsic_charge_e": -0.41}, {"ligand": "O", "count": 1, "distances_Å": {"Mo–O": [1.661]}, "summed_bond_order": 2.1, "intrinsic_charge_e": -0.48}], "centre's_charge_e": {"intrinsic": 0.89, "Bader": 1.3}, "atoms_Å": "Mo 0.000 0.000 0.000; I 1.579 1.306 1.645; O -0.275 -1.615 -0.274"}}, {"species": "I", "spin_in_ωB97M-V": "doublet"}, {"species": "MoI2", "spin_in_ωB97M-V": "quintet", "spins_relaxed_in_DFT": ["singlet", "triplet", "quintet"], "in_PBE0-D3(BJ)": {"ligands": [{"ligand": "I", "count": 2, "distances_Å": {"Mo–I": [2.604]}, "summed_bond_order": 1.01, "intrinsic_charge_e": -0.33}], "centre's_charge_e": {"intrinsic": 0.65, "Bader": 0.9}, "atoms_Å": "Mo 0.000 0.000 0.000; I 1.121 1.859 1.437; I -2.299 0.152 -1.213"}}, {"species": "O", "spin_in_ωB97M-V": "triplet", "other_low_spins'_electronic_energies_over_it_kJ_per_mol": {"broken-symmetry singlet": {"ωB97M-V": 85.8, "PBE0-D3(BJ)": 72.3, "r²SCAN-D4": 61.5, "ωB97M(2)": 87.5}}}], "relaxed_again_in_plane_waves": {"method": "From the same search, relaxed in rev-vdW-DF2 with the spin held, and with vibrations by finite differences. Its entropy is harmonic, at 1 bar, with softer modes raised to 50 cm⁻¹.", "species": [{"species": "MoOI2", "in_rev-vdW-DF2": {"spin": "triplet", "entropy_at_298_K_J_per_mol_K": 380, "wavenumbers_cm⁻¹_(imaginary_as_negative)": "52 76 153 196 284 1003"}, "other_low_spins'_electronic_energies_over_it_kJ_per_mol": {"singlet": {"rev-vdW-DF2": 23.3, "r²SCAN+rVV10": 16.6, "optB88-vdW": 22.2, "RPBE": 26.4}}, "the_singlet_was_relaxed_as_a_closed_shell_and_its_energy_has_opposed_spins_in": ["rev-vdW-DF2", "r²SCAN+rVV10", "optB88-vdW", "RPBE"]}]}, "run_times": ["search over shapes, conformers and spins, with the learned potential OrbMol-v2, 3 runs (3 to 4 atoms): 12 to 25 s each on 4 vCPUs (AMD EPYC, Intel Xeon).", "rev-vdW-DF2 relaxations and vibrations in plane waves, in the DFT code (4 atoms): 1,841 s on 8 vCPUs (AMD EPYC).", "single points in four functionals in plane waves, in the DFT code, 8 runs (1 to 4 atoms): 57 to 487 s each on 8 vCPUs (AMD EPYC, Intel Xeon).", "PBE0-D3(BJ) relaxations and vibrations, in the DFT code, 5 runs (1 to 4 atoms): 7 to 5,019 s each on 4 vCPUs (AMD EPYC).", "single points in four functionals, with PBE0's charges and bond orders, in the DFT code, 8 runs (1 to 4 atoms): 4 to 339 s each on 4 vCPUs (AMD EPYC).", "survey of the ways to fall apart, with the learned potential OrbMol-v2 (4 atoms): 27 s on 4 vCPUs (AMD EPYC).", "PBE0 single points without and with spin–orbit coupling, in the DFT code, 5 runs (1 to 4 atoms): 5 to 62 s each on 4 vCPUs (AMD EPYC).", "CCSD(T) in a triple-zeta basis, and MP2 in a quadruple-zeta one, in the DFT code (4 atoms): 145 s on 16 vCPUs (AMD EPYC).", "CCSD(T) in a triple-zeta basis, and MP2 in a quadruple-zeta one, in the DFT code, 2 runs (3 atoms): 68 to 164 s each on 8 vCPUs (AMD EPYC).", "CCSD(T) in a triple-zeta basis, and MP2 in a quadruple-zeta one, in the DFT code, 2 runs (1 atoms): 3 to 5 s each on 4 vCPUs (AMD EPYC)."]}